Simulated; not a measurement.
{"formula": "TlNi2SbO6", "space_group": "R3", "property": "magnetic ground state among collinear orders", "method": {"name": "r²SCAN+U (U = 2.4 eV on Ni)", "program": "dft", "known_error": "On oxides and halides with a U in our tests, it told rightly whether a magnet has a net moment or is an antiferromagnet in 158 of 184, missed measured ordered moments by 0.3 μB on average, and gave an order to 10 of 11 that really have none. Its competing phases and elements may have used any of our builds. Put on one zero, their energies agreed within 0.13 meV per atom in nine of ten, but about one magnetic run in fifty ended in another state."}, "notes": ["The moments are spins alone, and a site's is that within a sphere whose radius is about 0.4 of its atom's shortest bond.", "A label such as Ni1 counts that element's sites, in the structure's order.", "The values with spin–orbit coupling rest on a further run, with no atom moved and the spins started along c. All the others leave it out.", "In our tests on oxides of divalent Mn or Ni, the gap in r²SCAN with a U was mostly too narrow, by up to 1.8 eV."], "caution": "Some of these results are doubtful; see the notes after them.", "structure": {"cell": {"a": 5.292, "c": 14.149}, "sites": [["Tl", "3a", 0, 0, 0], ["Ni", "3a", 0, 0, 0.2122], ["Ni", "3a", 0, 0, 0.7218], ["Sb", "3a", 0, 0, 0.5172], ["O", "9b", 0.0067, 0.323, 0.1222], ["O", "9b", 0.0665, 0.7008, 0.2812]], "relaxed_in": "r²SCAN+U (U = 2.4 eV on Ni)", "starting_structure": "a calculated one from the Alexandria database"}, "values": {"magnetic_order": "ferrimagnetic", "kind_of_order_is_decided_in_this_method": true, "net_moment_μB_per_formula_unit": 0.0, "site_moments_μB": {"Ni1": 1.68, "Ni2": -1.69}, "with_spin_orbit": {"sizes_of_spin_moments_μB": {"Ni": 1.68}}, "without_it_on_the_same_k_points": {"sizes_of_spin_moments_μB": {"Ni": 1.68}}, "list_of_orders": [{"order": "the ground state's order (spins opposed in all of the Ni1–Ni2 pairs at 3.78 Å and all at 3.95 Å)", "energy_meV_per_magnetic_atom": -29}, {"order": "spins opposed in none of the Ni1–Ni2 pairs at 3.78 Å and all at 3.95 Å", "energy_meV_per_magnetic_atom": -24}, {"order": "spins opposed in 2/3 of the Ni1–Ni2 pairs at 3.78 Å and 2/3 at 3.95 Å", "energy_meV_per_magnetic_atom": -19.9}, {"order": "spins opposed in 1/3 of the Ni1–Ni2 pairs at 3.78 Å and 2/3 at 3.95 Å", "energy_meV_per_magnetic_atom": -18.4}, {"order": "parallel spins", "energy_meV_per_magnetic_atom": 0}]}, "ground_state": {"method": "r²SCAN+U", "program": "dft", "energy_above_hull_meV_per_atom": 10}, "notes_on_the_results": {"notes": ["By their coarse meshes of k-points, the list's energies can be several meV off.", "Its opposed Ni moments are equal, as in an antiferromagnet, and it counts as ferrimagnetic only because no symmetry relates their sites. Spins are opposed in all of the Ni1–Ni2 pairs at 3.78 Å and in all at 3.94 Å. The pairs that O bridges at over 140° are Ni–O–Ni at 3.94 Å (142°), all opposed.", "This is the lowest state found from nine collinear starts. The list's distances and energies, per Ni, are from rougher runs with fewer k-points, on the structure relaxed from parallel spins. With the two compared states relaxed and with the full k-points, this state lies 31 meV per Ni below parallel spins. The list leaves out further states, from −11.9 up."]}}